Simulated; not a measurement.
{"formula": "WNi8Ir2", "space_group": "P-1", "property": "relaxed structure and formation energy", "method": {"name": "r²SCAN", "program": "dft", "known_error": "On magnetic metals in our tests, it missed measured formation enthalpies by 0.08 eV per atom and volumes by 2% on average. Its competing phases and elements may have used any of our builds. Put on one zero, their energies agreed within 0.13 meV per atom in nine of ten, but about one magnetic run in fifty ended in another state."}, "notes": ["A learned potential took the relaxation's first steps, and DFT finished it. No distortion of lower symmetry was looked for, except any that an order of spins or orbitals brings, so the crystal may be unstable against one.", "The values with spin–orbit coupling rest on a further run, with no atom moved and the spins started along c. All the others leave it out.", "The hull is built from a list of measured and predicted phases of these elements, in the same method. Most of those were relaxed by a learned potential and then loosely by DFT, which in a few left the potential's cell as it was.", "In our tests the cohesive energies of 22 transition metals missed by 0.4 eV per atom on average, and a compound carries its elements' errors in proportion.", "The states at the Fermi level are averaged over about 0.1 eV.", "A label such as Ni1 counts that element's sites, in the structure's order.", "The formation energy is relative to bcc W, ferromagnetic fcc Ni and fcc Ir.", "Our list of phases has no other structure of this formula, so none was compared."], "caution": "Some of these results are doubtful; see the notes after them.", "values": {"formation_energy_eV_per_atom": -0.016, "energy_above_hull_meV_per_atom": 92, "cohesive_energy_eV_per_atom": 5.42, "band_gap_eV": 0.0, "states_at_fermi_level_per_eV_per_atom": 0.95, "unenhanced_sommerfeld_coefficient_mJ_per_K2_per_mol_of_atoms": 2.23, "density_g_per_cm3": 13.52, "volume_Å3_per_atom": 11.59, "magnetic_order": "ferromagnetic", "kind_of_order_is_decided_in_this_method": false, "net_moment_μB_per_formula_unit": 1.78, "formation_energy_with_spin_orbit_eV_per_atom": -0.021, "band_gap_with_spin_orbit_eV": 0.0, "states_at_fermi_level_with_spin_orbit_per_eV_per_atom": 1.02, "dimensions_of_bonding": 3, "is_polar": false, "nearest_neighbours_Å": {"Ni–Ni": 2.49, "W–Ni": 2.5, "Ni–Ir": 2.52}, "neighbours": {"W": "12 Ni at 2.50 to 2.56 Å [cuboctahedron]", "Ni1": "7 Ni at 2.50 to 2.59 Å, 1 W at 2.52 Å and 4 Ir (1 at 2.55, 1 at 2.56 and 2 at 2.57 Å) [cuboctahedron]", "Ni2": "8 Ni at 2.49 to 2.59 Å, 1 W at 2.50 Å and 3 Ir (1 at 2.52, 1 at 2.55 and 1 at 2.59 Å) [cuboctahedron]", "Ni3": "9 Ni at 2.49 to 2.57 Å, 1 Ir at 2.52 Å and 2 W at 2.55 and 2.56 Å [cuboctahedron]", "Ni4": "8 Ni at 2.50 to 2.57 Å, 2 W at 2.52 Å and 2 Ir at 2.53 and 2.57 Å [cuboctahedron]", "Ir": "10 Ni at 2.52 to 2.59 Å and 2 Ir at 2.56 and 2.57 Å [cuboctahedron]"}, "shortest_distances_of_other_pairs_Å": {"W–Ir": 3.54}, "lowest_mixture_of_other_formulas": [{"formula": "Ni", "share_of_atoms": 0.636}, {"formula": "WNiIr2", "space_group": "Pmmn", "share_of_atoms": 0.364, "formation_energy_eV_per_atom": -0.298, "structure_is_from": "our own calculations"}], "energy_above_that_mixture_meV_per_atom": 92}, "structure": {"cell": {"a": 4.378, "b": 4.455, "c": 6.678, "alpha": 89.41, "beta": 83.45, "gamma": 80.18}, "sites": [["W", "1a", 0, 0, 0], ["Ni", "2i", 0.0859, 0.8182, 0.6392], ["Ni", "2i", 0.1799, 0.6378, 0.2669], ["Ni", "2i", 0.272, 0.4552, 0.9111], ["Ni", "2i", 0.4527, 0.0922, 0.1792], ["Ir", "2i", 0.3641, 0.2726, 0.5496]], "relaxed_in": "r²SCAN", "before_relaxation": {"source": "a calculated one from the Alexandria database", "space_group": "P-1", "cell": {"a": 4.428, "b": 4.5, "c": 6.749, "alpha": 89.37, "beta": 83.42, "gamma": 80.27}, "sites": [["W", "1a", 0, 0, 0], ["Ni", "2i", 0.0863, 0.8181, 0.6388], ["Ni", "2i", 0.1803, 0.6388, 0.2674], ["Ni", "2i", 0.2712, 0.4551, 0.9111], ["Ni", "2i", 0.4531, 0.092, 0.1792], ["Ir", "2i", 0.3645, 0.2728, 0.5488]]}}, "notes_on_the_results": {"notes": ["The magnetic order is undecided, since the lowest states are too close to rank with confidence. DFT often gives a metal weak moments that the real one lacks, so this one's may not be real."]}, "run_times": {"relaxation_and_ground_state": ["The learned potential PET-OMat, first guess at the structure, which DFT may not use (11 atoms): 7 s on 4 vCPUs (Intel Xeon).", "r²SCAN single point (11 atoms, 80 k-points, spin-polarised): 40 s on 4 vCPUs (Intel Xeon).", "r²SCAN single point, 11 runs (11 atoms): from 7 s (240 k-points, light settings) to 95 s (720 k-points, spin-polarised) on 16 vCPUs, summing to 5.8 min.", "r²SCAN relaxation, 2 runs (11 atoms, 5 steps): 39 s (720 k-points) and 72 s (324 k-points, spin-polarised) on 16 vCPUs (Intel Xeon).", "r²SCAN single point with band energies, 2 runs (11 atoms, 720 k-points, bands at 437 k-points, spin-polarised): 45 to 50 s each on 16 vCPUs (AMD EPYC).", "r²SCAN single point with density of states (11 atoms, 168 k-points, 1,344-point k-mesh for the density of states, spin-polarised): 24 s on 16 vCPUs (AMD EPYC).", "r²SCAN+SOC single point with density of states (11 atoms, 168 k-points, 1,344-point k-mesh for the density of states): 2.5 min on 16 vCPUs (Intel Xeon).", "Together these used 3.3 vCPU-hours."]}}